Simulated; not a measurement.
{"title": "F* + H* → HF(g), at the two atoms of one dimer (Ge–F and Ge–H) on otherwise H-covered Si(001)-2×1", "sort": "recombinative desorption", "process": "epitaxy on Si from the vapour, or its doping, pretreatment or contamination", "equation": "F* + H* → HF(g)", "surface": "H-covered Si(001)-2×1: rows of dimers, eight to a cell. Each dangling bond bears H, except at the reacting site. The site is the two atoms of one dimer (Ge and Ge), of which the first bears F and the second H. In the equation, * marks a group on the surface.", "series": [{"series": "recombinative desorption, as the reaction changes (crystal: Si; face: (001)-2×1; cover of the other sites: H; site: the two atoms of one dimer; site's atoms: Ge and Ge)", "what_changes": "the reaction", "here": "F* + H* → HF(g), at the two atoms of one dimer (Ge–F and Ge–H)"}, {"series": "recombinative desorption, as the site's atoms change (reaction: F* + H* → HF(g); crystal: Si; face: (001)-2×1; cover of the other sites: H; site: the two atoms of one dimer)", "what_changes": "the site's atoms", "here": "at the two atoms of one dimer (Ge–F and Ge–H)"}, {"series": "recombinative desorption, as the cover of the other sites changes (reaction: F* + H* → HF(g); crystal: Si; face: (001)-2×1; at the two atoms of one dimer (Ge–F and Ge–H))", "what_changes": "the cover of the other sites", "here": "H"}, {"series": "recombinative desorption, as the face changes (reaction: F* + H* → HF(g); crystal: Si; cover of the other sites: H; site's atoms: Ge and Ge)", "what_changes": "the face", "here": "(001)-2×1, at the two atoms of one dimer (Ge–F and Ge–H)"}, {"series": "recombinative desorption, as the site changes (reaction: F* + H* → HF(g); crystal: Si; face: (001)-2×1; cover of the other sites: H; site's atoms: Ge and Ge)", "what_changes": "the site", "here": "at the two atoms of one dimer (Ge–F and Ge–H)"}], "method": {"slab": "The slab has 7 atomic layers, and was built at the bulk's r²SCAN+rVV10 lattice constants. Its lowest two layers are held, as is the underside's ending of H. The top's reconstruction and cover were chosen, and weren't tested against others. For this record DFT relaxed all but the 64 held atoms of the slab's 160 (Ge₂Si₁₁₀H₄₇F), in a periodic cell of 15.37 by 15.37 Å at 90° (2.36 nm²) that is 25 Å high.", "dft": "Plane-wave PAW DFT in our DFT code, with a cutoff of 570 eV (around which the plane waves fade out), the single k-point (0.25, 0.25), Gaussian smearing of 0.02 eV and a dipole correction. Each gas is one molecule in a box, at the same cutoff. Structures were converged on r²SCAN+rVV10's own forces, to 0.03 eV/Å unless a doubt says otherwise, by our optimiser, in which a learned potential only chooses the next point. Each energy is then a single point with a search for lower electronic states, magnetic ones included. The values in HSE06-D3(BJ), rev-vdW-DF2, RPBE and ωB97M-V are such single points on r²SCAN+rVV10's structures, and not those methods' own minima or saddles. RPBE has no dispersion term, so can put a state that dispersion binds, as it does a large adsorbed molecule, far too high.", "search": "Paths were searched with the potential PET-MAD (PET-MAD-S 1.6, learned from r²SCAN without spin), with D3(BJ) added. From 3 choices of reacting atoms it relaxed 189 poses with the bonds half made, tried to climb from 3 of them to saddles, and drove the bonds from 20 other starts, and found 23 paths, repeats included. One of the lowest paths was then tried in DFT. Each saddle has a negative curvature in DFT, and was followed down on both sides. A lower path, or another reaction altogether, may exist.", "clusters": "A value “on a cluster” is the slab's in ωB97M-V, plus the named method's less ωB97M-V's on H13FGe2Si7, which is cut from each structure around the reacting atoms, with H on its 12 cut bonds. A gas is its own cluster. Those runs are our DFT code's, all-electron and scalar-relativistic, with the functionals in x2c-TZVPPall with added diffuse functions, and with no counterpoise correction. CCSD(T) is on restricted Hartree–Fock orbitals, with a frozen core and frozen natural orbitals, in x2c-TZVPPall, and MP2 adds the step to x2c-QZVPPall with diffuse functions, without extrapolating. Whatever the cluster leaves out, such as most of a molecule's binding by dispersion, stays the hybrid's. As a test of the cut, the change from r²SCAN+rVV10 to ωB97M-V in the barrier differs by 0.02 eV between cluster and slab, or 1% of that value.", "zero_point_terms": "They are harmonic, from the vibrations of 8 atoms at and around the reacting bonds, with all the others held. Each is for r²SCAN+rVV10's own states, and needn't suit a method whose value is between others."}, "known_errors": ["This sort of step missed our check against measurements. Against 6 measured barriers to the desorption of H₂ from Si, Ge and diamond, and of HCl and HBr from Ge, with zero-point terms added and the lowest of our mechanisms for each, r²SCAN+rVV10 was off by 0.33 eV on average (15% of their mean size), and too high in 4. On the same structures the error was 0.34 eV (15%) in HSE06-D3(BJ), 0.43 eV (19%) in rev-vdW-DF2, 0.49 eV (21%) in RPBE. Of 8 differences over 0.3 eV between those cases, r²SCAN+rVV10 had the right sign in 8, and was off by 0.63 eV (39%) on average. Most of the references rest on desorption peaks with an assumed prefactor, and are uncertain by about 15%. The largest misses, on diamond, are each for one mechanism. ", "In 94 random steps of this kind, a second search with two to four times the tries found a path more than 0.1 eV lower, or one with no barrier, in 6, where barriers averaged 1.0 eV. Six slower ones hadn't ended, and neither search can find a mechanism that wasn't among its routes.", "On our structures, mostly of non-metals, VASP's single points repeated 133 of r²SCAN+rVV10's barriers to 0.008 eV on average (1% of their mean size), and 159 reaction energies to 0.012 eV (1%). A finer k-mesh moved such values by under 0.01 eV on average (under 1%), and by 0.17 eV at most.", "Energies are electronic ones, extrapolated to no smearing, with no zero-point, thermal or entropy terms and no spin–orbit coupling. They hold for this slab and coverage, and the slab's size wasn't varied for this case."], "reacting_bonds": {"site_and_mechanism": "the two groups join and leave", "bonds_to_form": ["F159–H160"], "bonds_to_break": ["Ge12–H160"], "bonds_free_to_break_or_stay": ["Ge11–F159"]}, "outcome": "One saddle was found on the path. The path's largest rise is from the surface before the step to the products apart.", "values": [{"quantity": "barrier", "definition": "The energy of the saddle less that of the surface before the step.", "eV": {"r²SCAN+rVV10": 1.83, "CCSD(T) on a cluster": 2.03, "HSE06-D3(BJ)": 1.87, "rev-vdW-DF2": 1.61, "RPBE": 1.68, "ωB97M-V": 2.01}, "agreement": "The slab's 4 methods with dispersion span 0.40 eV, or 22% of r²SCAN+rVV10's value.", "zero_point_term_to_add_eV": {"r²SCAN+rVV10": -0.08}}, {"quantity": "reverse barrier", "definition": "The energy of the saddle less that of the path's end.", "eV": {"r²SCAN+rVV10": 0.27, "CCSD(T) on a cluster": 0.47, "HSE06-D3(BJ)": 0.44, "rev-vdW-DF2": 0.33, "RPBE": 0.43, "ωB97M-V": 0.42}, "agreement": "The slab's 4 methods with dispersion span 0.17 eV, or 63% of r²SCAN+rVV10's value.", "zero_point_term_to_add_eV": {"r²SCAN+rVV10": -0.12}}, {"quantity": "largest rise", "definition": "Each method's own largest rise from one state to a later one, between the reactants and the products, among the states that it calculated. In r²SCAN+rVV10 it's from the surface before the step to the products apart.", "eV": {"r²SCAN+rVV10": 1.89, "CCSD(T) on a cluster": 2.03, "HSE06-D3(BJ)": 1.87, "rev-vdW-DF2": 1.61, "RPBE": 1.68, "ωB97M-V": 2.01}, "agreement": "The slab's 4 methods with dispersion span 0.40 eV, or 21% of r²SCAN+rVV10's value.", "zero_point_term_to_add_eV": {"r²SCAN+rVV10": -0.02}}, {"quantity": "reaction energy", "definition": "The energy of the products apart less that of the surface before the step. It's negative where the step releases energy. The surface after is the lowest of 3 relaxed forms.", "eV": {"r²SCAN+rVV10": 1.89, "CCSD(T) on a cluster": 1.79, "HSE06-D3(BJ)": 1.72, "rev-vdW-DF2": 1.54, "RPBE": 1.32, "ωB97M-V": 1.93}, "agreement": "The slab's 4 methods with dispersion agree on the sign, and span 0.39 eV, or 21% of r²SCAN+rVV10's value. RPBE, without dispersion, has the same sign as r²SCAN+rVV10.", "zero_point_term_to_add_eV": {"r²SCAN+rVV10": -0.02}}, {"quantity": "reaction energy before anything leaves", "definition": "The energy of the path's end less that of the surface before the step.", "eV": {"r²SCAN+rVV10": 1.56, "CCSD(T) on a cluster": 1.56, "HSE06-D3(BJ)": 1.44, "rev-vdW-DF2": 1.28, "RPBE": 1.25, "ωB97M-V": 1.59}, "agreement": "The slab's 4 methods with dispersion agree on the sign, and span 0.31 eV, or 20% of r²SCAN+rVV10's value. RPBE, without dispersion, has the same sign as r²SCAN+rVV10.", "zero_point_term_to_add_eV": {"r²SCAN+rVV10": 0.04}}, {"quantity": "desorption energy of what leaves", "definition": "The energy of the products apart less that of the path's end. It includes the surface's relaxation afterwards, and no barrier to it was searched for.", "eV": {"r²SCAN+rVV10": 0.33, "CCSD(T) on a cluster": 0.22, "HSE06-D3(BJ)": 0.28, "rev-vdW-DF2": 0.25, "RPBE": 0.07, "ωB97M-V": 0.34}, "agreement": "The slab's 4 methods with dispersion agree on the sign, and span 0.09 eV, or 27% of r²SCAN+rVV10's value. RPBE, without dispersion, has the same sign as r²SCAN+rVV10.", "zero_point_term_to_add_eV": {"r²SCAN+rVV10": -0.05}}], "rate_constants": {"about": "log₁₀ of rates in s⁻¹ over one saddle at one site, by harmonic transition-state theory. Each takes its method's energies, and r²SCAN+rVV10's quantum vibrations of the atoms that the zero-point terms cover, with those under 50 cm⁻¹ raised to that. The spread is that of the methods with dispersion. It isn't the whole error, since tunnelling, other paths, anharmonic motion and the other atoms' entropy are left out. None is given where a barrier is too low for the theory, or from a molecule that the method binds by under 3kT. They haven't been checked against measurements, and aren't rates of growth or etching.", "tables": [{"of": "From the surface before the step over the saddle.", "rates": [{"celsius": 400, "log10_per_second": {"r²SCAN+rVV10": -0.1, "CCSD(T) on a cluster": -1.6, "HSE06-D3(BJ)": -0.4, "rev-vdW-DF2": 1.5, "RPBE": 1.0, "ωB97M-V": -1.5}, "spread_in_decades": 3.1}, {"celsius": 600, "log10_per_second": {"r²SCAN+rVV10": 3.0, "CCSD(T) on a cluster": 1.8, "HSE06-D3(BJ)": 2.7, "rev-vdW-DF2": 4.2, "RPBE": 3.8, "ωB97M-V": 1.9}, "spread_in_decades": 2.4}, {"celsius": 800, "log10_per_second": {"r²SCAN+rVV10": 4.9, "CCSD(T) on a cluster": 4.0, "HSE06-D3(BJ)": 4.7, "rev-vdW-DF2": 5.9, "RPBE": 5.6, "ωB97M-V": 4.0}, "spread_in_decades": 1.9}, {"celsius": 1000, "log10_per_second": {"r²SCAN+rVV10": 6.2, "CCSD(T) on a cluster": 5.4, "HSE06-D3(BJ)": 6.0, "rev-vdW-DF2": 7.1, "RPBE": 6.8, "ωB97M-V": 5.5}, "spread_in_decades": 1.7}]}, {"of": "Backwards from the path's end over the saddle. The molecule can desorb instead, so this doesn't rank gases by how readily they react.", "rates": [{"celsius": 400, "log10_per_second": {"r²SCAN+rVV10": 10.5, "CCSD(T) on a cluster": null, "HSE06-D3(BJ)": 9.3, "rev-vdW-DF2": 10.1, "RPBE": null, "ωB97M-V": 9.4}}, {"celsius": 600, "log10_per_second": {"r²SCAN+rVV10": 10.8, "CCSD(T) on a cluster": null, "HSE06-D3(BJ)": 9.8, "rev-vdW-DF2": null, "RPBE": null, "ωB97M-V": 9.9}}, {"celsius": 800, "log10_per_second": {"r²SCAN+rVV10": null, "CCSD(T) on a cluster": null, "HSE06-D3(BJ)": null, "rev-vdW-DF2": null, "RPBE": null, "ωB97M-V": 10.2}}]}]}, "states": {"about": "All of these are r²SCAN+rVV10's, unless a key names another method. An atom's number is its place in the cell, and a bonded neighbour is any atom within about 1.3 times the sum of the covalent radii, which at a saddle can be a mere contact. Energies count from the surface before the step, with any arriving gas far away. An imaginary wavenumber is from DFT's curvature along a direction that the optimiser's model gave, so its size is a lower limit. Stiff vibrations are the harmonic ones above 1300 cm⁻¹, of the atoms around the reacting bonds alone. Bader's charges are left out where their basins were doubtful, and on a slab with covalent bonds between like atoms, where their signs can mislead. Löwdin's are on another scale, and are too positive by the electrons that their orbitals miss, as their mean shows. A slab's gap and edges are those of the whole thin slab at its k-points, surface states and underside included, so they aren't the material's own. Those points omit Γ, so they can overstate even the slab's gap, and serve only to compare states. Where a molecule has no bound empty level, its LUMO is a state of its box. The dipole is the whole cell's, and is positive where its positive end is on top.", "in_order": [{"state": "the surface before the step", "is": "a minimum", "energy_eV": 0.0, "lengths_Å": {"F159–H160": 3.67, "Ge12–H160": 1.53, "Ge11–F159": 1.76}, "stiff_vibrations_per_cm": [2077], "bonded_neighbours_Å": {"Ge11": "F159 1.76, Si23 2.39, Si27 2.39, Ge12 2.50", "Ge12": "H160 1.53, Si24 2.39, Si28 2.39, Ge11 2.50", "F159": "Ge11 1.76", "H160": "Ge12 1.53"}, "loewdin_charges_e": {"Ge11": 0.56, "Ge12": 0.03, "F159": -0.49, "H160": 0.0, "mean of all atoms": 0.04}, "gap_eV": {"r²SCAN+rVV10": 1.98, "HSE06-D3(BJ)": 2.44}, "band_edges_from_the_vacuum_eV": {"r²SCAN+rVV10": {"highest_filled": -5.53, "lowest_empty": -3.55}, "HSE06-D3(BJ)": {"highest_filled": -5.79, "lowest_empty": -3.35}}, "dipole_e_Å": -0.01}, {"state": "the path's start", "is": "a minimum", "energy_eV": 0.0, "lengths_Å": {"F159–H160": 3.67, "Ge12–H160": 1.53, "Ge11–F159": 1.76}}, {"state": "the saddle", "is": "a saddle", "energy_eV": 1.83, "lengths_Å": {"F159–H160": 1.21, "Ge12–H160": 1.85, "Ge11–F159": 2.03}, "angles_deg": {"Ge12–H160–F159": 140, "Ge11–F159–H160": 83}, "imaginary_wavenumber_per_cm": 1034, "bonded_neighbours_Å": {"Ge11": "F159 2.03, Si23 2.38, Si27 2.38, Ge12 2.49", "Ge12": "H160 1.85, Si28 2.41, Si24 2.41, Ge11 2.49", "F159": "H160 1.21, Ge11 2.03", "H160": "F159 1.21, Ge12 1.85"}, "loewdin_charges_e": {"Ge11": 0.38, "Ge12": -0.21, "F159": -0.42, "H160": 0.28, "mean of all atoms": 0.04}, "gap_eV": {"r²SCAN+rVV10": 1.95, "HSE06-D3(BJ)": 2.39}, "dipole_e_Å": 0.08}, {"state": "the path's end", "is": "a minimum", "energy_eV": 1.56, "lengths_Å": {"F159–H160": 0.94, "Ge12–H160": 2.55, "Ge11–F159": 2.54}, "stiff_vibrations_per_cm": [3569], "bonded_neighbours_Å": {"Ge11": "Si23 2.38, Si27 2.38, Ge12 2.49", "Ge12": "Si24 2.45, Si28 2.45, Ge11 2.49", "F159": "H160 0.94", "H160": "F159 0.94"}, "loewdin_charges_e": {"Ge11": 0.25, "Ge12": -0.25, "F159": -0.42, "H160": 0.48, "mean of all atoms": 0.04}, "gap_eV": {"r²SCAN+rVV10": 1.55, "HSE06-D3(BJ)": 1.99}, "dipole_e_Å": 0.14}, {"state": "the surface after the step", "is": "a minimum", "bonded_neighbours_Å": {"Ge11": "Si23 2.38, Si27 2.38, Ge12 2.47", "Ge12": "Si24 2.46, Si28 2.46, Ge11 2.47"}, "loewdin_charges_e": {"Ge11": 0.19, "Ge12": -0.16, "mean of all atoms": 0.04}, "gap_eV": {"r²SCAN+rVV10": 1.22, "HSE06-D3(BJ)": 1.64}, "band_edges_from_the_vacuum_eV": {"r²SCAN+rVV10": {"highest_filled": -5.28, "lowest_empty": -4.06}, "HSE06-D3(BJ)": {"highest_filled": -5.47, "lowest_empty": -3.83}}, "dipole_e_Å": 0.16}, {"state": "the leaving gas", "is": "a molecule of HF", "lengths_Å": {"F159–H160": 0.92}, "stiff_vibrations_per_cm": [4094], "bonded_neighbours_Å": {"F159": "H160 0.92", "H160": "F159 0.92"}, "loewdin_charges_e": {"F159": -0.46, "H160": 0.53, "mean of all atoms": 0.04}, "homo_lumo_gap_eV": {"r²SCAN+rVV10": 9.74, "HSE06-D3(BJ)": 10.74}}]}, "structures": {"about": "Positions in Å of the reacting groups and the atoms that hold them, with the vacuum along +z. The slab is periodic in its plane, so two bonded atoms may be printed a cell apart. The minima and saddles are r²SCAN+rVV10's.", "the path's start": "Ge11 8.40 7.69 14.96; Ge12 10.89 7.69 15.04; Si23 7.78 5.71 13.76; Si24 11.44 5.74 13.77; Si27 7.78 9.66 13.76; Si28 11.44 9.64 13.77; F159 7.74 7.69 16.60; H160 11.41 7.69 16.48", "the saddle": "Ge11 8.59 7.69 14.71; Ge12 11.02 7.69 15.19; Si23 7.77 5.67 13.75; Si24 11.44 5.77 13.80; Si27 7.77 9.70 13.75; Si28 11.44 9.61 13.80; F159 8.60 7.69 16.74; H160 9.80 7.69 16.57", "the path's end": "Ge11 8.69 7.69 14.66; Ge12 11.08 7.69 15.35; Si23 7.77 5.69 13.75; Si24 11.43 5.81 13.81; Si27 7.77 9.68 13.75; Si28 11.43 9.56 13.81; F159 8.34 7.68 17.17; H160 9.28 7.69 17.15"}, "run_times": ["relaxations with the learned potential PET-MAD and D3(BJ) (160 atoms): 45 s on 8 vCPUs (AMD EPYC).", "search for the step's paths with the learned potential PET-MAD and D3(BJ) (160 atoms): 2,015 s on 16 vCPUs (Intel Xeon).", "r²SCAN+rVV10 relaxation in our DFT code, with the learned potential PET-MAD choosing the steps, 4 runs (158 to 160 atoms): 47 to 164 s each on 16 vCPUs (AMD EPYC, Intel Xeon).", "r²SCAN+rVV10 single point in our DFT code, with a search for lower electronic states, 8 runs (158 to 160 atoms): 141 to 625 s each on 16 vCPUs (AMD EPYC, Intel Xeon).", "r²SCAN+rVV10 search for saddles and their ends in our DFT code, with the learned potential PET-MAD choosing the steps (160 atoms): 768 s on 16 vCPUs (AMD EPYC).", "r²SCAN+rVV10 relaxation of a molecule in our DFT code, with the learned potential PET-MAD choosing the steps (2 atoms): 19 s on 8 vCPUs (Intel Xeon).", "r²SCAN+rVV10 single point of a molecule in our DFT code, with a search for lower electronic states (2 atoms): 27 s on 8 vCPUs (Intel Xeon).", "rev-vdW-DF2 single point of a molecule in our DFT code, with a search for lower electronic states (2 atoms): 17 s on 8 vCPUs (AMD EPYC).", "RPBE single point of a molecule in our DFT code, with a search for lower electronic states (2 atoms): 9 s on 8 vCPUs (Intel Xeon).", "HSE06-D3(BJ) single point of a molecule in our DFT code, with a search for lower electronic states (2 atoms): 21 s on 8 vCPUs (AMD EPYC).", "ωB97M-V single point of a molecule in our DFT code, with a search for lower electronic states (2 atoms): 53 s on 8 vCPUs (AMD EPYC).", "rev-vdW-DF2 single point in our DFT code, with a search for lower electronic states (160 atoms): 70 s on 16 vCPUs (AMD EPYC).", "RPBE single point in our DFT code, with a search for lower electronic states (160 atoms): 103 s on 16 vCPUs (AMD EPYC).", "HSE06-D3(BJ) single point in our DFT code, with a search for lower electronic states (160 atoms): 22 s on one H200.", "ωB97M-V single point in our DFT code, with a search for lower electronic states (160 atoms): 77 s on one H200.", "rev-vdW-DF2 single points on 3 structures in our DFT code, with a search for lower electronic states (160 atoms): 548 s on 16 vCPUs (Intel Xeon).", "RPBE single points on 3 structures in our DFT code, with a search for lower electronic states (160 atoms): 160 s on 16 vCPUs (AMD EPYC).", "HSE06-D3(BJ) single points on 3 structures in our DFT code, with a search for lower electronic states (160 atoms): 83 s on one H200.", "ωB97M-V single points on 3 structures in our DFT code, with a search for lower electronic states (160 atoms): 215 s on one H200.", "r²SCAN+rVV10 force constants by finite differences in our DFT code, 4 runs (158 to 160 atoms): 720 to 1,576 s each on 16 vCPUs (AMD EPYC, Intel Xeon).", "r²SCAN+rVV10 force constants by finite differences in our DFT code (2 atoms): 44 s on 8 vCPUs (AMD EPYC).", "single points of a molecule or a capped cluster in HSE06-D3(BJ), ωB97M-V, r²SCAN+rVV10, in a triple-zeta basis, in our DFT code, 5 runs (2 to 23 atoms): 6 to 70 s each on 8 vCPUs (Intel Xeon).", "CCSD(T) of a molecule or a capped cluster in a triple-zeta basis, with MP2 in a quadruple-zeta one, in our DFT code, 4 runs (21 to 23 atoms): 160 to 391 s each on 32 vCPUs (Intel Xeon).", "CCSD(T) of a molecule or a capped cluster in a triple-zeta basis, with MP2 in a quadruple-zeta one, in our DFT code (2 atoms): 6 s on 8 vCPUs (Intel Xeon)."]}